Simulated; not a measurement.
{"formula": "Sr3Sn2", "space_group": "P4/mbm", "property": "orbital make-up of the electronic states", "method": {"name": "r²SCAN, with Löwdin's projections of the states", "program": "our DFT code", "known_error": "In our tests on 61 crystals, our DFT code and VASP agreed within 0.05 eV on a centre and 1 point on a share nine times in ten, but another choice of orbitals often changes a share by 10 to 60% of itself, and typically moves a centre by 0.1 eV, or by 0.3 for an early metal's d and 0.7 for a metal's p."}, "notes": ["Our DFT code projects the states on free atoms' orbitals, made orthogonal by Löwdin's method, and our own script averages over energy, so counts and shares are approximate.", "A shell's centre is the mean energy of the middle 80% of its filled states, over all its element's atoms, and its marks are the means around their 10% and 90% points. Its count includes its share of the bonds, so a formally empty shell has one too.", "Energies are from the Fermi level, and states are counted down to −17 eV. A shell may have gaps between its marks, so its centre is a mean and needn't be a level. Weight in a distant band can pull a mark far out, and the centre too.", "Densities of states are of both spins, and are converged to about 5%, except beside narrow peaks and in dips. Those at the Fermi level are averaged over about 0.1 eV, so beside a steep edge they take in its tail.", "The rest of the states lies in shells that aren't named, such as most elements' outer s, or in no orbital, as between the atoms. Most metals' empty p shells aren't projected on, so their neighbours' counts and shares take in part of that weight.", "The empty d shell of Sr is projected on for the shares, and not for the counts.", "The d shell of Sr is wide enough to take in part of the neighbours' states, so its weight at the Fermi level can be too high.", "These states are calculated without spin–orbit coupling, which would split Sn 5p."], "caution": "The crystal's structure or ground state is in some doubt; see the notes after the results.", "values": {"filled_shells": {"Sn 5s": {"electrons_per_atom": 1.7, "centre_eV": -6.77, "lower_mark_eV": -7.9, "upper_mark_eV": -4.6}, "Sn 5p": {"electrons_per_atom": 3.8, "centre_eV": -1.35, "lower_mark_eV": -3.1, "upper_mark_eV": -0.3}}, "states_at_the_fermi_level_per_eV_per_atom": 0.59, "mean_states_per_eV_per_atom_in_ranges_from_the_fermi_level": {"−1.5 to 0 eV": 0.81, "−0.3 to 0 eV": 0.79, "0 to 0.3 eV": 0.42, "0 to 1.5 eV": 0.57}, "shares_at_the_fermi_level_percent": {"Sr 4d": 57, "Sn 5p": 29, "the rest": 13}, "states_at_the_fermi_level_per_eV_per_atom_of_its_element": {"Sr 4d": 0.57, "Sn 5s": 0.005, "Sn 5p": 0.43}}, "structure": {"cell": {"a": 8.767, "c": 4.854}, "sites": [["Sr", "2a", 0, 0, 0], ["Sr", "4h", 0.1708, 0.6708, 0.5], ["Sn", "4g", 0.3813, 0.8813, 0]], "relaxed_in": "r²SCAN", "starting_structure": "a calculated one from the Alexandria database"}, "ground_state": {"method": "r²SCAN", "program": "our DFT code", "energy_above_hull_meV_per_atom": 73, "magnetic_order": "ferromagnetic", "kind_of_order_is_decided_in_this_method": false}, "notes_on_the_results": {"notes": ["Within 1.5 eV of the Fermi level the density of states, per eV and atom and averaged over about 0.1 eV, is highest (1.20) at −1.05 eV. It stays above half of that from −1.48 to −0.58 eV. Within 1.5 eV of the Fermi level it is lowest (0.29) at +0.60 eV.", "The remaining notes are on the crystal's structure and ground state.", "Another structure of this formula, one built by analogy with a form of Ba₃Sn₂, in space group P4_32_12, lies 46 meV per atom below the crystal.", "The magnetic order is undecided, since a rougher run with opposed spins, which are slight within the atomic spheres, ended near or below parallel spins and wasn't followed up. DFT often gives a metal weak moments that the real one lacks, so this one's may not be real."]}, "run_times": {"this_property": ["Our DFT code, r²SCAN single point with density of states, 8 runs (10 atoms, 896-point k-mesh for the density of states, spin-polarised): from 56 s (128 k-points) to 79 s (396 k-points) on 16 vCPUs, summing to 9.2 min.", "Of these, the runs added for the analysis of the shells (methods run: r²SCAN) used 72 vCPU-minutes.", "Of these, the runs added for the analysis of the Fermi level (methods run: r²SCAN) used 74 vCPU-minutes.", "A calculation may also rest on runs that weren't added for it."]}}